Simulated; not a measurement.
{"material": "amorphous GeO₂ on InAs", "family": "amorphous insulators on silicon, germanium and other cubic channels", "design": {"channel": "InAs", "host": "Ge", "guest": null, "share": 0.4, "nitrogen": 0}, "what": "one periodic stack of amorphous GeO₂ and InAs(001), with two interfaces", "formula": "In48As40Ge57O126", "method": "A stack is periodic, with two abrupt interfaces on InAs(001), and has no native oxide, interlayer, hydrogen or fixed charge. Both of the channel's faces end in In. The insulator has just enough extra anions to take the electrons of the faces' cut bonds. The insulator was melted and quenched between the faces by the learned potential PET-MAD, with every mass set to 25 u, under restraints that keep the channel whole, its back bonds free of anions, the anions apart and the film unpolarised. Then r²SCAN relaxed it for up to about eight steps at one k-point, with the channel's inner planes held, and lined up the two sides by the potentials at their atoms. The insulator's edges are medians over 6 cells of the glass alone, which PET-MAD quenched and r²SCAN relaxed. They are from PBE0 with 1/ε∞ of exact exchange, in one snapshot of PET-MAD's zero-point and 300 K vibrations. The channel's edges are HSE06's at r²SCAN's lattice, with the valence edge raised as spin–orbit coupling raises r²SCAN's. The code is our DFT code, but for the channel's lattice and spin–orbit shift and the glass's ε∞, which are VASP's.", "check_against_measurements": {"summary": "This method failed its check, against internal photoemission from one group on 12 channels and photoemission from seven groups on silicon. Between channels, a change in the insulator's conduction edge over the channel's valence edge was 0.68 eV off (root mean square), where 0.5 was allowed and predicting no change gives 0.70. A change of insulator was 0.69 eV off for electrons, against 0.64, and 0.87 for holes, against 0.92. Without silica, both were about twice as far off as predicting no change. Against internal photoemission, the conduction edges of insulators other than silica lay 0.5 eV too low on silicon, on average, and 0.5 eV too high on germanium. Barriers for holes were 0.7 eV too high on average, and Al₂O₃'s and HfO₂'s on silicon 0.9 to 2.3 eV too high. Nine of the alloy channels weren't compared, SiGe among them. The channel's gap, which the barrier for electrons subtracts, is unchecked, as are the density, the permittivity and the bonds.", "properties": {}}, "caveats": ["The potential feels no long-range field, and it sets where the ions near the interface end up, and so the interface's dipole. Melting eight pairs again in r²SCAN moved their mean barriers by up to 0.7 eV, and the standard errors leave that out.", "A stack has a gap if r²SCAN gives it over 0.3 eV at its one k-point. The others are averaged in, and the mean is unsound if they are the majority.", "By our own rule, a cell is partly crystallised if its cations' strongest Bragg peak is over half a perfect crystal's. Glassy ones have 0.15 to 0.4 of it, and some lie between.", "The hybrid's gaps of these glasses can miss those of real films by about 2 eV either way. Silica's is 9.9 eV against a measured 8.9 (Afanas'ev and Stesmans, 2000)."], "this_stack": {"electron_barrier_ev": 1.659, "hole_barrier_ev": 4.749, "r2scan_gap_at_one_k_point_ev": 1.146}, "mean_of_all_stacks": {"electron_barrier_ev": 2.138, "hole_barrier_ev": 4.271, "percent_with_a_gap": 90.0}, "partly_crystallised": false, "strongest_bragg_peak_of_the_cations": 0.165, "mean_atom_of_the_channel_faces": {"bonds_to_insulator_anions": 2.5, "bonds_to_insulator_cations": 0.125, "bonds_along_the_face": 0.0, "share_with_under_four_bonds": 0.0}, "largest_force_left_ev_angstrom": 0.084, "quench_ps": 14.1, "structure_from_learned_potential": {"lattice_angstrom": [[12.219, 0.0, 0.0], [0.0, 12.219, 0.0], [0.0, 0.0, 36.413]], "sites_fractional": [["In", 0.9894, 0.9884, 0.4121], ["In", 0.2719, 0.2714, 0.4173], ["In", 0.9959, 0.4912, 0.4153], ["In", 0.2623, 0.7575, 0.4173], ["In", 0.4687, 0.0158, 0.4277], ["In", 0.7405, 0.2621, 0.4067], ["In", 0.4957, 0.5259, 0.4251], ["In", 0.7478, 0.7752, 0.4207], ["As", 0.123, 0.3673, 0.3756], ["As", 0.3839, 0.1357, 0.3748], ["As", 0.1194, 0.859, 0.375], ["As", 0.3868, 0.6361, 0.3741], ["As", 0.6072, 0.3936, 0.3758], ["As", 0.8685, 0.1234, 0.3741], ["As", 0.6117, 0.8933, 0.3822], ["As", 0.8701, 0.6332, 0.3804], ["In", 0.9993, 0.2455, 0.3341], ["In", 0.2482, 0.0002, 0.3378], ["In", 0.9936, 0.7404, 0.3341], ["In", 0.2526, 0.5031, 0.3369], ["In", 0.5053, 0.2561, 0.3331], ["In", 0.7421, 0.9961, 0.3351], ["In", 0.5095, 0.7604, 0.3345], ["In", 0.7503, 0.5046, 0.3365], ["As", 0.125, 0.125, 0.2936], ["As", 0.375, 0.375, 0.2936], ["As", 0.125, 0.625, 0.2936], ["As", 0.375, 0.875, 0.2936], ["As", 0.625, 0.125, 0.2936], ["As", 0.875, 0.375, 0.2936], ["As", 0.625, 0.625, 0.2936], ["As", 0.875, 0.875, 0.2936], ["In", 0.0, 0.0, 0.2517], ["In", 0.25, 0.25, 0.2517], ["In", 0.0, 0.5, 0.2517], ["In", 0.25, 0.75, 0.2517], ["In", 0.5, 0.0, 0.2517], ["In", 0.75, 0.25, 0.2517], ["In", 0.5, 0.5, 0.2517], ["In", 0.75, 0.75, 0.2517], ["As", 0.125, 0.375, 0.2097], ["As", 0.375, 0.125, 0.2097], ["As", 0.125, 0.875, 0.2097], ["As", 0.375, 0.625, 0.2097], ["As", 0.625, 0.375, 0.2097], ["As", 0.875, 0.125, 0.2097], ["As", 0.625, 0.875, 0.2097], ["As", 0.875, 0.625, 0.2097], ["In", 0.0, 0.25, 0.1678], ["In", 0.25, 0.0, 0.1678], ["In", 0.0, 0.75, 0.1678], ["In", 0.25, 0.5, 0.1678], ["In", 0.5, 0.25, 0.1678], ["In", 0.75, 0.0, 0.1678], ["In", 0.5, 0.75, 0.1678], ["In", 0.75, 0.5, 0.1678], ["As", 0.125, 0.125, 0.1258], ["As", 0.375, 0.375, 0.1258], ["As", 0.125, 0.625, 0.1258], ["As", 0.375, 0.875, 0.1258], ["As", 0.625, 0.125, 0.1258], ["As", 0.875, 0.375, 0.1258], ["As", 0.625, 0.625, 0.1258], ["As", 0.875, 0.875, 0.1258], ["In", 0.001, 0.0025, 0.0804], ["In", 0.2563, 0.2464, 0.0842], ["In", 0.0009, 0.4997, 0.0839], ["In", 0.253, 0.7504, 0.0823], ["In", 0.5031, 0.9945, 0.0852], ["In", 0.7523, 0.2521, 0.0837], ["In", 0.5035, 0.4951, 0.0826], ["In", 0.7509, 0.7496, 0.0842], ["As", 0.1179, 0.3604, 0.0448], ["As", 0.3976, 0.1324, 0.0431], ["As", 0.1443, 0.8899, 0.0364], ["As", 0.3734, 0.6173, 0.0428], ["As", 0.6457, 0.3868, 0.0395], ["As", 0.8718, 0.1334, 0.0386], ["As", 0.6093, 0.8563, 0.0443], ["As", 0.8903, 0.6404, 0.043], ["In", 0.9901, 0.2711, 0.9922], ["In", 0.281, 0.0196, 0.9958], ["In", 0.0246, 0.7516, 0.9981], ["In", 0.2277, 0.501, 0.0041], ["In", 0.5489, 0.2289, 0.9998], ["In", 0.7316, 0.9973, 0.0085], ["In", 0.5204, 0.7079, 0.9937], ["In", 0.7713, 0.5255, 0.9954], ["O", 0.4537, 0.5924, 0.825], ["Ge", 0.5212, 0.974, 0.9456], ["Ge", 0.9453, 0.2899, 0.648], ["O", 0.4222, 0.0933, 0.554], ["O", 0.0055, 0.6059, 0.7196], ["O", 0.6158, 0.7021, 0.8451], ["O", 0.6346, 0.1528, 0.5288], ["O", 0.6588, 0.6853, 0.5216], ["Ge", 0.9319, 0.7285, 0.9164], ["Ge", 0.2511, 0.529, 0.4545], ["Ge", 0.1646, 0.9302, 0.5207], ["O", 0.3109, 0.5406, 0.9472], ["O", 0.3933, 0.8186, 0.7209], ["O", 0.0734, 0.2702, 0.8861], ["O", 0.2384, 0.4494, 0.5931], ["O", 0.1643, 0.8617, 0.8475], ["O", 0.832, 0.0084, 0.5866], ["O", 0.8093, 0.8877, 0.9754], ["O", 0.5977, 0.9268, 0.5418], ["Ge", 0.1259, 0.9467, 0.5995], ["O", 0.4098, 0.8306, 0.85], ["O", 0.01, 0.8661, 0.5968], ["O", 0.5256, 0.9922, 0.6948], ["O", 0.1498, 0.4902, 0.7854], ["O", 0.6969, 0.8864, 0.7988], ["O", 0.1395, 0.0566, 0.8115], ["Ge", 0.8245, 0.9257, 0.4882], ["O", 0.0907, 0.8085, 0.5256], ["Ge", 0.5169, 0.3246, 0.6383], ["Ge", 0.368, 0.1857, 0.5861], ["O", 0.6451, 0.5605, 0.7751], ["Ge", 0.8174, 0.0649, 0.6305], ["O", 0.288, 0.9803, 0.6855], ["Ge", 0.3297, 0.6817, 0.9313], ["O", 0.5136, 0.2086, 0.666], ["O", 0.2122, 0.7305, 0.9109], ["Ge", 0.8699, 0.8921, 0.6952], ["O", 0.9866, 0.4231, 0.4768], ["O", 0.6816, 0.5027, 0.6997], ["O", 0.5029, 0.202, 0.7504], ["O", 0.0737, 0.4963, 0.9066], ["Ge", 0.7289, 0.7954, 0.9519], ["Ge", 0.5325, 0.0512, 0.5261], ["O", 0.439, 0.8449, 0.6433], ["Ge", 0.1507, 0.3381, 0.5855], ["O", 0.2747, 0.3308, 0.9097], ["O", 0.1448, 0.5396, 0.6559], ["O", 0.6653, 0.4794, 0.8492], ["O", 0.6465, 0.3834, 0.6331], ["Ge", 0.0104, 0.1543, 0.9061], ["O", 0.3852, 0.9688, 0.9558], ["O", 0.9395, 0.9327, 0.7944], ["Ge", 0.3575, 0.785, 0.61], ["O", 0.9068, 0.4237, 0.9752], ["O", 0.0355, 0.0789, 0.7424], ["Ge", 0.8195, 0.8785, 0.7748], ["Ge", 0.1746, 0.0014, 0.8547], ["Ge", 0.2363, 0.0858, 0.659], ["O", 0.0515, 0.5937, 0.5181], ["O", 0.6008, 0.0629, 0.9739], ["O", 0.4893, 0.4167, 0.9106], ["O", 0.3286, 0.6488, 0.6214], ["O", 0.6944, 0.6748, 0.9763], ["O", 0.1368, 0.5812, 0.4308], ["O", 0.827, 0.0669, 0.491], ["O", 0.769, 0.2863, 0.8278], ["Ge", 0.0819, 0.4562, 0.5116], ["O", 0.3711, 0.7509, 0.9692], ["O", 0.8141, 0.7666, 0.5954], ["O", 0.5059, 0.0183, 0.4811], ["O", 0.5887, 0.8418, 0.9496], ["O", 0.2756, 0.6685, 0.5315], ["O", 0.1224, 0.9891, 0.4796], ["O", 0.44, 0.6597, 0.9008], ["O", 0.8513, 0.7392, 0.7668], ["O", 0.9698, 0.2404, 0.6918], ["Ge", 0.8812, 0.8785, 0.5762], ["O", 0.237, 0.8571, 0.6007], ["O", 0.1198, 0.0408, 0.6351], ["Ge", 0.8387, 0.7066, 0.6385], ["O", 0.6667, 0.1878, 0.4505], ["O", 0.8789, 0.1673, 0.8876], ["O", 0.6003, 0.2502, 0.8747], ["O", 0.189, 0.728, 0.6935], ["O", 0.3394, 0.1151, 0.6272], ["O", 0.7538, 0.5922, 0.6348], ["O", 0.0011, 0.7163, 0.8741], ["Ge", 0.4527, 0.3154, 0.7735], ["Ge", 0.4728, 0.7047, 0.8568], ["O", 0.2112, 0.4451, 0.4919], ["Ge", 0.2091, 0.5733, 0.6145], ["O", 0.634, 0.2934, 0.9552], ["O", 0.9898, 0.8308, 0.7135], ["O", 0.0108, 0.8056, 0.9458], ["O", 0.2323, 0.161, 0.9663], ["O", 0.6533, 0.6475, 0.4416], ["Ge", 0.1823, 0.6285, 0.7928], ["Ge", 0.3909, 0.4688, 0.7018], ["O", 0.4458, 0.1913, 0.93], ["O", 0.2057, 0.6428, 0.8395], ["Ge", 0.1359, 0.6833, 0.5419], ["O", 0.6947, 0.1498, 0.7058], ["O", 0.8715, 0.8638, 0.5283], ["O", 0.5462, 0.4974, 0.4784], ["O", 0.9045, 0.6023, 0.9391], ["O", 0.8076, 0.2879, 0.5044], ["O", 0.0822, 0.0399, 0.8888], ["O", 0.1171, 0.6491, 0.5877], ["O", 0.0625, 0.3687, 0.5485], ["O", 0.3093, 0.9324, 0.4337], ["O", 0.0935, 0.5913, 0.9819], ["Ge", 0.4122, 0.9111, 0.685], ["O", 0.1945, 0.1859, 0.6901], ["O", 0.4248, 0.4152, 0.6596], ["O", 0.105, 0.2932, 0.7527], ["O", 0.5297, 0.9899, 0.8971], ["O", 0.2414, 0.2361, 0.5708], ["Ge", 0.5994, 0.0975, 0.6745], ["O", 0.9788, 0.6872, 0.6471], ["O", 0.2646, 0.4253, 0.7174], ["Ge", 0.2196, 0.0421, 0.4477], ["Ge", 0.6396, 0.4585, 0.7423], ["Ge", 0.655, 0.586, 0.4858], ["O", 0.5375, 0.3544, 0.8087], ["O", 0.8391, 0.3877, 0.4304], ["Ge", 0.5501, 0.2869, 0.9176], ["O", 0.5319, 0.5399, 0.9773], ["O", 0.6966, 0.8623, 0.4763], ["O", 0.7953, 0.7725, 0.9097], ["Ge", 0.604, 0.8149, 0.5116], ["Ge", 0.3225, 0.2488, 0.9463], ["O", 0.4641, 0.29, 0.5953], ["O", 0.8967, 0.997, 0.6637], ["O", 0.8857, 0.8855, 0.4462], ["Ge", 0.7276, 0.1727, 0.493], ["O", 0.7892, 0.7932, 0.673], ["Ge", 0.0099, 0.5079, 0.9523], ["O", 0.1372, 0.0172, 0.5574], ["O", 0.3376, 0.4318, 0.4318], ["O", 0.0683, 0.3062, 0.6233], ["Ge", 0.4393, 0.4694, 0.952], ["Ge", 0.1419, 0.7376, 0.8693], ["O", 0.3986, 0.6084, 0.6981], ["Ge", 0.5991, 0.5761, 0.8213], ["Ge", 0.0784, 0.1958, 0.7188], ["Ge", 0.6489, 0.1971, 0.7478], ["O", 0.675, 0.0558, 0.6366], ["O", 0.4888, 0.4245, 0.7383], ["O", 0.9313, 0.1585, 0.809], ["O", 0.7951, 0.942, 0.7321], ["O", 0.4335, 0.7857, 0.5694], ["O", 0.7815, 0.52, 0.4947], ["O", 0.8727, 0.4127, 0.6546], ["O", 0.5121, 0.0204, 0.8227], ["O", 0.3254, 0.6513, 0.4581], ["O", 0.3167, 0.3208, 0.7838], ["Ge", 0.2083, 0.3863, 0.7599], ["O", 0.2935, 0.6558, 0.7638], ["O", 0.9932, 0.1527, 0.9526], ["Ge", 0.012, 0.0564, 0.7897], ["O", 0.6983, 0.3325, 0.7523], ["O", 0.127, 0.0917, 0.4151], ["O", 0.475, 0.7763, 0.4944], ["O", 0.3123, 0.0369, 0.8637], ["Ge", 0.6455, 0.3407, 0.8414], ["O", 0.7409, 0.0534, 0.8493], ["Ge", 0.7403, 0.4668, 0.6566], ["Ge", 0.1372, 0.3688, 0.9126], ["Ge", 0.9807, 0.7236, 0.7469], ["Ge", 0.0756, 0.6443, 0.6794], ["Ge", 0.4382, 0.9688, 0.861], ["Ge", 0.8412, 0.4013, 0.4783], ["Ge", 0.6519, 0.0141, 0.8148], ["Ge", 0.8309, 0.164, 0.8431], ["O", 0.3025, 0.8998, 0.5155], ["O", 0.8584, 0.2002, 0.6248], ["O", 0.2973, 0.1564, 0.4593], ["O", 0.3824, 0.3525, 0.977], ["O", 0.078, 0.7211, 0.7816], ["O", 0.109, 0.377, 0.9609], ["Ge", 0.3093, 0.7037, 0.7191], ["O", 0.6936, 0.1108, 0.7815], ["Ge", 0.3684, 0.7769, 0.5264]]}, "structure_after_r2scan": {"lattice_angstrom": [[12.219, 0.0, 0.0], [0.0, 12.219, 0.0], [0.0, 0.0, 36.413]], "sites_fractional": [["In", 0.9926, 0.9827, 0.4155], ["In", 0.2649, 0.2697, 0.4206], ["In", 0.9894, 0.4835, 0.4153], ["In", 0.2693, 0.7671, 0.4201], ["In", 0.4832, 0.0231, 0.4283], ["In", 0.7314, 0.2511, 0.4064], ["In", 0.4991, 0.5136, 0.4263], ["In", 0.7435, 0.7664, 0.42], ["As", 0.1225, 0.3656, 0.3764], ["As", 0.3818, 0.138, 0.377], ["As", 0.1203, 0.8563, 0.3763], ["As", 0.3855, 0.6338, 0.3787], ["As", 0.6046, 0.3896, 0.3758], ["As", 0.8703, 0.1185, 0.3767], ["As", 0.6115, 0.8917, 0.3825], ["As", 0.8689, 0.6292, 0.3804], ["In", 0.9969, 0.2429, 0.3349], ["In", 0.2478, 0.0003, 0.3386], ["In", 0.993, 0.7397, 0.3345], ["In", 0.2513, 0.5031, 0.3377], ["In", 0.5014, 0.2528, 0.333], ["In", 0.7432, 0.9955, 0.3357], ["In", 0.5062, 0.7578, 0.3357], ["In", 0.7489, 0.5024, 0.3365], ["As", 0.125, 0.125, 0.2936], ["As", 0.375, 0.375, 0.2936], ["As", 0.125, 0.625, 0.2936], ["As", 0.375, 0.875, 0.2936], ["As", 0.625, 0.125, 0.2936], ["As", 0.875, 0.375, 0.2936], ["As", 0.625, 0.625, 0.2936], ["As", 0.875, 0.875, 0.2936], ["In", 0.0, 0.0, 0.2517], ["In", 0.25, 0.25, 0.2517], ["In", 0.0, 0.5, 0.2517], ["In", 0.25, 0.75, 0.2517], ["In", 0.5, 0.0, 0.2517], ["In", 0.75, 0.25, 0.2517], ["In", 0.5, 0.5, 0.2517], ["In", 0.75, 0.75, 0.2517], ["As", 0.125, 0.375, 0.2097], ["As", 0.375, 0.125, 0.2097], ["As", 0.125, 0.875, 0.2097], ["As", 0.375, 0.625, 0.2097], ["As", 0.625, 0.375, 0.2097], ["As", 0.875, 0.125, 0.2097], ["As", 0.625, 0.875, 0.2097], ["As", 0.875, 0.625, 0.2097], ["In", 0.0, 0.25, 0.1678], ["In", 0.25, 0.0, 0.1678], ["In", 0.0, 0.75, 0.1678], ["In", 0.25, 0.5, 0.1678], ["In", 0.5, 0.25, 0.1678], ["In", 0.75, 0.0, 0.1678], ["In", 0.5, 0.75, 0.1678], ["In", 0.75, 0.5, 0.1678], ["As", 0.125, 0.125, 0.1258], ["As", 0.375, 0.375, 0.1258], ["As", 0.125, 0.625, 0.1258], ["As", 0.375, 0.875, 0.1258], ["As", 0.625, 0.125, 0.1258], ["As", 0.875, 0.375, 0.1258], ["As", 0.625, 0.625, 0.1258], ["As", 0.875, 0.875, 0.1258], ["In", 0.9994, 0.002, 0.0807], ["In", 0.2555, 0.2469, 0.0842], ["In", 0.0006, 0.4993, 0.0838], ["In", 0.2503, 0.7528, 0.0823], ["In", 0.5023, 0.9951, 0.085], ["In", 0.7511, 0.2524, 0.0833], ["In", 0.5018, 0.4958, 0.0826], ["In", 0.748, 0.7518, 0.0837], ["As", 0.1157, 0.3578, 0.0444], ["As", 0.3937, 0.1313, 0.0431], ["As", 0.1367, 0.886, 0.0361], ["As", 0.3701, 0.6176, 0.0425], ["As", 0.6403, 0.3838, 0.039], ["As", 0.8684, 0.1285, 0.0384], ["As", 0.6004, 0.8514, 0.0441], ["As", 0.8844, 0.6362, 0.0431], ["In", 0.9854, 0.264, 0.9928], ["In", 0.2741, 0.0154, 0.9973], ["In", 0.0131, 0.7482, 0.9977], ["In", 0.2233, 0.5012, 0.0046], ["In", 0.5415, 0.2271, 0.9995], ["In", 0.7257, 0.9913, 0.0092], ["In", 0.5107, 0.6984, 0.9917], ["In", 0.7666, 0.5186, 0.9961], ["O", 0.4517, 0.579, 0.8218], ["Ge", 0.5159, 0.9662, 0.9467], ["Ge", 0.9389, 0.2748, 0.6489], ["O", 0.4133, 0.0721, 0.5576], ["O", 0.9827, 0.595, 0.7174], ["O", 0.6118, 0.6873, 0.844], ["O", 0.6179, 0.1386, 0.5279], ["O", 0.6554, 0.6767, 0.5226], ["Ge", 0.9235, 0.7206, 0.9167], ["Ge", 0.2396, 0.5232, 0.4591], ["Ge", 0.1526, 0.8993, 0.5138], ["O", 0.3035, 0.5253, 0.9466], ["O", 0.3858, 0.8041, 0.7131], ["O", 0.0633, 0.2586, 0.8866], ["O", 0.2268, 0.434, 0.5951], ["O", 0.1555, 0.8434, 0.8479], ["O", 0.8206, 0.0001, 0.5857], ["O", 0.8069, 0.8723, 0.9797], ["O", 0.5839, 0.9096, 0.5428], ["Ge", 0.1205, 0.9345, 0.5924], ["O", 0.4043, 0.8157, 0.8499], ["O", 0.0001, 0.8604, 0.5943], ["O", 0.4978, 0.9835, 0.6878], ["O", 0.1424, 0.4839, 0.7763], ["O", 0.6818, 0.8769, 0.7985], ["O", 0.1291, 0.0345, 0.8114], ["Ge", 0.81, 0.9168, 0.4872], ["O", 0.0711, 0.7846, 0.523], ["Ge", 0.5157, 0.3172, 0.6363], ["Ge", 0.3628, 0.1723, 0.5871], ["O", 0.6471, 0.5432, 0.7737], ["Ge", 0.8044, 0.0541, 0.6295], ["O", 0.2655, 0.9467, 0.6754], ["Ge", 0.3218, 0.6637, 0.9286], ["O", 0.515, 0.211, 0.668], ["O", 0.1999, 0.7045, 0.909], ["Ge", 0.8535, 0.8807, 0.6946], ["O", 0.977, 0.393, 0.4778], ["O", 0.6785, 0.4904, 0.6981], ["O", 0.4899, 0.1902, 0.7506], ["O", 0.0628, 0.4867, 0.9066], ["Ge", 0.7234, 0.7868, 0.9542], ["Ge", 0.5195, 0.0333, 0.5273], ["O", 0.4309, 0.8295, 0.6333], ["Ge", 0.1424, 0.3214, 0.5866], ["O", 0.2649, 0.3223, 0.909], ["O", 0.1295, 0.5281, 0.6558], ["O", 0.6631, 0.4677, 0.8481], ["O", 0.6465, 0.3725, 0.6305], ["Ge", 0.0046, 0.1412, 0.9069], ["O", 0.3822, 0.9593, 0.9593], ["O", 0.9244, 0.917, 0.7941], ["Ge", 0.348, 0.7646, 0.6004], ["O", 0.9008, 0.4167, 0.9764], ["O", 0.0248, 0.0615, 0.7428], ["Ge", 0.8036, 0.8653, 0.7744], ["Ge", 0.1648, 0.9831, 0.8551], ["Ge", 0.2243, 0.0676, 0.655], ["O", 0.0266, 0.5679, 0.5198], ["O", 0.5967, 0.0566, 0.9737], ["O", 0.4819, 0.4029, 0.9081], ["O", 0.3095, 0.6393, 0.6208], ["O", 0.6857, 0.6657, 0.9776], ["O", 0.1242, 0.5712, 0.4365], ["O", 0.8111, 0.0581, 0.4908], ["O", 0.7695, 0.2752, 0.8288], ["Ge", 0.0682, 0.4336, 0.5124], ["O", 0.3641, 0.7396, 0.9647], ["O", 0.8042, 0.7603, 0.5948], ["O", 0.4835, 0.0012, 0.4832], ["O", 0.5843, 0.8347, 0.9515], ["O", 0.2532, 0.6378, 0.5373], ["O", 0.1174, 0.9656, 0.4728], ["O", 0.4302, 0.6382, 0.8975], ["O", 0.8338, 0.7257, 0.7663], ["O", 0.9634, 0.2262, 0.693], ["Ge", 0.8706, 0.8709, 0.5744], ["O", 0.2264, 0.8406, 0.5962], ["O", 0.1152, 0.0378, 0.6255], ["Ge", 0.8297, 0.699, 0.6372], ["O", 0.6454, 0.1631, 0.4474], ["O", 0.8727, 0.148, 0.8882], ["O", 0.5945, 0.2372, 0.8725], ["O", 0.1711, 0.7143, 0.6954], ["O", 0.3391, 0.1123, 0.6304], ["O", 0.7537, 0.5791, 0.6332], ["O", 0.9876, 0.7029, 0.8737], ["Ge", 0.4475, 0.3077, 0.773], ["Ge", 0.4682, 0.6894, 0.8547], ["O", 0.201, 0.4322, 0.4951], ["Ge", 0.1925, 0.5612, 0.6135], ["O", 0.6239, 0.2812, 0.953], ["O", 0.9732, 0.8224, 0.714], ["O", 0.0064, 0.7989, 0.9446], ["O", 0.2259, 0.1518, 0.9654], ["O", 0.6564, 0.6356, 0.4424], ["Ge", 0.1697, 0.6199, 0.7895], ["Ge", 0.3867, 0.4535, 0.6997], ["O", 0.4349, 0.1763, 0.9248], ["O", 0.1867, 0.6231, 0.8367], ["Ge", 0.1127, 0.6604, 0.5417], ["O", 0.6775, 0.1182, 0.7067], ["O", 0.86, 0.8562, 0.5271], ["O", 0.5462, 0.4888, 0.4803], ["O", 0.8982, 0.5968, 0.9411], ["O", 0.7792, 0.2775, 0.5013], ["O", 0.077, 0.0266, 0.8897], ["O", 0.092, 0.6298, 0.5881], ["O", 0.0526, 0.3468, 0.5501], ["O", 0.3162, 0.9357, 0.4321], ["O", 0.0866, 0.5855, 0.9823], ["Ge", 0.3966, 0.8906, 0.6751], ["O", 0.185, 0.1562, 0.69], ["O", 0.4297, 0.4145, 0.6568], ["O", 0.1075, 0.2709, 0.7526], ["O", 0.5203, 0.9735, 0.8978], ["O", 0.2344, 0.2196, 0.5729], ["Ge", 0.5832, 0.0859, 0.6722], ["O", 0.9698, 0.6894, 0.647], ["O", 0.2667, 0.3914, 0.7139], ["Ge", 0.2215, 0.039, 0.4467], ["Ge", 0.6368, 0.443, 0.7404], ["Ge", 0.6558, 0.5774, 0.4869], ["O", 0.5396, 0.3454, 0.8062], ["O", 0.8277, 0.3811, 0.4297], ["Ge", 0.5409, 0.2721, 0.9153], ["O", 0.5221, 0.529, 0.9756], ["O", 0.6823, 0.8542, 0.4764], ["O", 0.7872, 0.7667, 0.9114], ["Ge", 0.5897, 0.8006, 0.5113], ["Ge", 0.3162, 0.2361, 0.9439], ["O", 0.4611, 0.276, 0.5944], ["O", 0.881, 0.986, 0.6634], ["O", 0.8771, 0.878, 0.4464], ["Ge", 0.7062, 0.158, 0.4908], ["O", 0.7748, 0.7803, 0.6724], ["Ge", 0.0038, 0.5001, 0.9531], ["O", 0.1323, 0.9948, 0.5489], ["O", 0.3332, 0.4345, 0.4366], ["O", 0.0628, 0.2881, 0.6251], ["Ge", 0.4334, 0.4554, 0.9498], ["Ge", 0.1287, 0.7177, 0.868], ["O", 0.3826, 0.5926, 0.6991], ["Ge", 0.5971, 0.5622, 0.8194], ["Ge", 0.0717, 0.1755, 0.7188], ["Ge", 0.6354, 0.1803, 0.7468], ["O", 0.6615, 0.048, 0.6346], ["O", 0.4852, 0.4134, 0.7368], ["O", 0.9247, 0.1416, 0.8095], ["O", 0.7779, 0.9283, 0.7318], ["O", 0.4179, 0.7512, 0.5592], ["O", 0.7814, 0.5098, 0.4963], ["O", 0.8696, 0.3991, 0.6562], ["O", 0.5013, 0.0095, 0.8238], ["O", 0.3001, 0.6563, 0.4685], ["O", 0.3135, 0.3238, 0.7853], ["Ge", 0.205, 0.3713, 0.7571], ["O", 0.2834, 0.6637, 0.7642], ["O", 0.9877, 0.1429, 0.9534], ["Ge", 0.0017, 0.0378, 0.7899], ["O", 0.6918, 0.3137, 0.7478], ["O", 0.1274, 0.0937, 0.4154], ["O", 0.4719, 0.7526, 0.4892], ["O", 0.302, 0.0189, 0.8642], ["Ge", 0.6441, 0.3289, 0.8404], ["O", 0.7325, 0.0404, 0.8495], ["Ge", 0.7381, 0.4546, 0.6552], ["Ge", 0.1272, 0.3593, 0.9124], ["Ge", 0.9624, 0.7113, 0.7456], ["Ge", 0.0607, 0.6332, 0.6787], ["Ge", 0.4291, 0.9538, 0.8618], ["Ge", 0.8303, 0.389, 0.4776], ["Ge", 0.6405, 0.0047, 0.8155], ["Ge", 0.8249, 0.1495, 0.8438], ["O", 0.286, 0.8573, 0.5078], ["O", 0.8468, 0.1896, 0.6264], ["O", 0.2882, 0.1549, 0.463], ["O", 0.3836, 0.335, 0.9748], ["O", 0.0606, 0.7074, 0.7798], ["O", 0.0998, 0.3681, 0.9605], ["Ge", 0.297, 0.6944, 0.7176], ["O", 0.6805, 0.1057, 0.7835], ["Ge", 0.3488, 0.7283, 0.5145]]}, "definitions": "The barrier for holes is the channel's valence edge less the insulator's, and that for electrons is the insulator's conduction edge less the channel's. By our own rule, the glass's valence edge passes over one filled level for every 20 anions, which in oxides usually puts it 0.2 to 0.7 eV under the highest, and with nitrogen can put it further. Its conduction edge passes over up to as many empty levels that are spread over fewer than ten atoms.", "run_times": ["r²SCAN and HSE06 on the channel's crystal in our DFT code (8 atoms): 52 s on 16 vCPUs (AMD EPYC).", "melt, quench and vibrations of the glass with PET-MAD, 6 runs (114 atoms): 2,234 to 2,953 s each on 4 vCPUs (AMD EPYC).", "r²SCAN relaxation of the glass in our DFT code, 6 runs (114 atoms): 148 to 634 s each on 16 vCPUs (AMD EPYC, Intel Xeon).", "levels of the glass in our DFT code, once with HSE06 and twice with dielectric-dependent PBE0, 6 runs (114 atoms): 408 to 4,064 s each on 16 vCPUs (AMD EPYC, Intel Xeon).", "melt and quench of the insulator on the channel with PET-MAD, 10 runs (271 atoms): 873 to 1,873 s each on 16 vCPUs (AMD EPYC, Intel Xeon).", "r²SCAN relaxation of the stack in our DFT code, 10 runs (271 atoms): 337 to 952 s each on 16 vCPUs (AMD EPYC, Intel Xeon)."]}